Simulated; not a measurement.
{"formula": "Fe4Co5", "space_group": "I4/mmm", "property": "orbital make-up of the electronic states", "method": {"name": "r²SCAN, with Löwdin's projections of the states", "program": "our DFT code", "known_error": "In our tests on 61 crystals, our DFT code and VASP agreed within 0.05 eV on a centre and 1 point on a share nine times in ten, but another choice of orbitals often changes a share by 10 to 60% of itself, and typically moves a centre by 0.1 eV, or by 0.3 for an early metal's d and 0.7 for a metal's p."}, "notes": ["Our DFT code projects the states on free atoms' orbitals, made orthogonal by Löwdin's method, and our own script averages over energy, so counts and shares are approximate.", "A shell's centre is the mean energy of the middle 80% of its filled states, over all its element's atoms, and its marks are the means around their 10% and 90% points. Its count includes its share of the bonds, so a formally empty shell has one too.", "Energies are from the Fermi level, and states are counted down to −12 eV. A shell may have gaps between its marks, so its centre is a mean and needn't be a level. Weight in a distant band can pull a mark far out, and the centre too.", "Densities of states are of both spins, and are converged to about 5%, except beside narrow peaks and in dips. Those at the Fermi level are averaged over about 0.1 eV, so beside a steep edge they take in its tail.", "The rest of the states lies in shells that aren't named, such as most elements' outer s, or in no orbital, as between the atoms. Most metals' empty p shells aren't projected on, so their neighbours' counts and shares take in part of that weight.", "The remaining notes are on the crystal's structure and ground state.", "r²SCAN puts the magnetic metals Cr, Fe and Co too low in energy beside many of their compounds, so one that has been made can seem unstable, most of all where that element is among its competing phases.", "r²SCAN can give a metal moments that are too large, or that the real one lacks, and can choose the wrong order."], "structure": {"cell": {"a": 8.501, "c": 2.83}, "sites": [["Fe", "8h", 0.335, 0.335, 0], ["Co", "2a", 0, 0, 0], ["Co", "8i", 0.3333, 0, 0]], "relaxed_in": "r²SCAN", "starting_structure": "a calculated one from the Alexandria database"}, "values": {"filled_shells": {"Fe 3d": {"electrons_per_atom": 6.7, "centre_eV": -3.19, "lower_mark_eV": -5.3, "upper_mark_eV": -1.4}, "Co 3d": {"electrons_per_atom": 7.7, "centre_eV": -3.05, "lower_mark_eV": -5.1, "upper_mark_eV": -1.5}}, "states_at_the_fermi_level_per_eV_per_atom": 0.6, "mean_states_per_eV_per_atom_in_ranges_from_the_fermi_level": {"−1.5 to 0 eV": 0.54, "−0.3 to 0 eV": 0.48, "0 to 0.3 eV": 0.67, "0 to 1.5 eV": 1.02}, "shares_at_the_fermi_level_percent": {"Co 3d": 54, "Fe 3d": 30, "the rest": 16}, "states_at_the_fermi_level_per_eV_per_atom_of_its_element": {"Fe 3d": 0.4, "Co 3d": 0.59}}, "ground_state": {"method": "r²SCAN", "program": "our DFT code", "energy_above_hull_meV_per_atom": 51, "magnetic_order": "ferromagnetic"}, "notes_on_the_results": {"notes": ["Within 1.5 eV of the Fermi level the density of states, per eV and atom and averaged over about 0.1 eV, is highest (1.96) at the upper end of that range. Within 1.5 eV of the Fermi level it is lowest (0.30) at −0.70 eV."]}, "run_times": {"this_property": ["Our DFT code, r²SCAN single point with density of states (9 atoms, 13×13×13 k-mesh, 24×24×24 k-mesh for the density of states, spin-polarised): 2.1 min on 16 vCPUs (AMD EPYC)."]}}